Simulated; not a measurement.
{"formula": "SrPdSbO6", "space_group": "P312", "property": "orbital make-up of the electronic states", "method": {"name": "r²SCAN, with Löwdin's projections of the states", "program": "our DFT code", "known_error": "In our tests on 61 crystals, our DFT code and VASP agreed within 0.05 eV on a centre and 1 point on a share nine times in ten, but another choice of orbitals often changes a share by 10 to 60% of itself, and typically moves a centre by 0.1 eV, or by 0.3 for an early metal's d and 0.7 for a metal's p."}, "notes": ["Our DFT code projects the states on free atoms' orbitals, made orthogonal by Löwdin's method, and our own script averages over energy, so counts and shares are approximate.", "A shell's centre is the mean energy of the middle 80% of its filled states, over all its element's atoms, and its marks are the means around their 10% and 90% points. Its count includes its share of the bonds, so a formally empty shell has one too.", "What a shell has below the lowest energy that is counted, as in the 2s bands of N, O and F, is left out, so its count can be short.", "Energies are from the Fermi level, and states are counted down to −12 eV, or −17 for Sb 5s. A shell may have gaps between its marks, so its centre is a mean and needn't be a level. Weight in a distant band can pull a mark far out, and the centre too.", "Densities of states are of both spins, and are converged to about 5%, except beside narrow peaks and in dips. Those at the Fermi level are averaged over about 0.1 eV, so beside a steep edge they take in its tail.", "The rest of the states lies in shells that aren't named, such as most elements' outer s, or in no orbital, as between the atoms. Most metals' empty p shells aren't projected on, so their neighbours' counts and shares take in part of that weight.", "The empty d shell of Sr is projected on for the shares, and not for the counts.", "The d shell of Sr is wide enough to take in part of the neighbours' states, so its weight at the Fermi level can be too high.", "These states are calculated without spin–orbit coupling, which would split Sb 5p.", "The remaining notes are on the crystal's structure and ground state.", "Without a U, r²SCAN can turn an insulating oxide or halide with moments into a metal.", "r²SCAN can give a metal moments that are too large, or that the real one lacks, and can choose the wrong order."], "caution": "The crystal's structure or ground state is in some doubt; see the notes after the results.", "values": {"filled_shells": {"Pd 4d": {"electrons_per_atom": 7.7, "centre_eV": -4.06, "lower_mark_eV": -5.9, "upper_mark_eV": -0.6}, "Sb 5s": {"electrons_per_atom": 0.7, "centre_eV": -7.5, "lower_mark_eV": -7.9, "upper_mark_eV": -4.3}, "Sb 5p": {"electrons_per_atom": 1.0, "centre_eV": -4.35, "lower_mark_eV": -6.0, "upper_mark_eV": -2.0}, "O 2p": {"electrons_per_atom": 4.9, "centre_eV": -2.4, "lower_mark_eV": -5.5, "upper_mark_eV": -0.6}}, "states_at_the_fermi_level_per_eV_per_atom": 0.58, "mean_states_per_eV_per_atom_in_ranges_from_the_fermi_level": {"−1.5 to 0 eV": 0.97, "−0.3 to 0 eV": 0.45, "0 to 0.3 eV": 0.38, "0 to 1.5 eV": 0.077}, "shares_at_the_fermi_level_percent": {"O 2p": 73, "Pd 4d": 23, "Sr 4d": 1, "Sb 5p": 1, "the rest": 2}, "states_at_the_fermi_level_per_eV_per_atom_of_its_element": {"Sr 4d": 0.047, "Pd 4d": 1.23, "Sb 5s": 0.007, "Sb 5p": 0.031, "O 2p": 0.64}}, "structure": {"cell": {"a": 5.23, "c": 5.416}, "sites": [["Sr", "1a", 0, 0, 0], ["Pd", "1d", "1/3", "2/3", 0.5], ["Sb", "1f", "2/3", "1/3", 0.5], ["O", "6l", 0.0021, 0.3729, 0.7029]], "relaxed_in": "r²SCAN", "starting_structure": "a calculated one from the Alexandria database"}, "ground_state": {"method": "r²SCAN", "program": "our DFT code", "energy_above_hull_meV_per_atom": 94, "magnetic_order": "ferromagnetic"}, "notes_on_the_results": {"notes": ["Within 1.5 eV of the Fermi level the density of states, per eV and atom and averaged over about 0.1 eV, is highest (1.42) at −1.30 eV. It stays above half of that from −1.88 to −0.38 eV, which reaches beyond those 1.5 eV. Within 1.5 eV of the Fermi level it is lowest (0.000) at +1.20 eV.", "The remaining notes are on the crystal's structure and ground state.", "The Pd ions lie on a symmetry axis and, by a rough count from the net moment, may have their d level partly filled. Uniform strains that split it led to no clearly lower state, but no run started from a Jahn–Teller distortion that alternates from ion to ion. So r²SCAN could have missed a gap that needs such a distortion, or an order of the orbitals or charges."]}, "run_times": {"this_property": ["Our DFT code, r²SCAN single point with density of states, 2 runs (9 atoms, 448 k-points, 2,700-point k-mesh for the density of states, spin-polarised): 51 to 53 s each on 16 vCPUs (AMD EPYC).", "Of these, the runs added for the analysis of the shells (methods run: r²SCAN) used 14 vCPU-minutes.", "Of these, the runs added for the analysis of the Fermi level (methods run: r²SCAN) used 14 vCPU-minutes.", "A calculation may also rest on runs that weren't added for it."]}}